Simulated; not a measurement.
{"formula": "Nd(HF)(BF4)2F", "space_group": "P2_1/m", "property": "core-level shift in X-ray photoemission", "of": {"line": "F 1s", "reference": "LiF, in space group 225"}, "method": {"name": "r²SCAN without spin–orbit coupling, with a core electron taken out of one atom in a supercell of 56 atoms, and the valence electrons relaxed (ΔSCF). Our own script subtracts the reference crystal's result", "program": "VASP 6.6.1, with our DFT code and pydefect 0.10.1 for a charged supercell's images", "known_error": "We have set no line of F against a measurement. Counted from the valence band's top, O's line in four ionic oxides came out 1.1 to 1.4 eV too high in our tests, and any such error in the reference's line makes this shift too low, unless this crystal shares it."}, "notes": ["Those differ slightly, which adds to the error of any difference between the runs, and can by itself fail a check.", "The hole leaves the supercell charged. The screening part includes a correction of +1.18 eV for its periodic images, with the electrons' permittivity of 2.0 that our DFT code gives in r²SCAN.", "Counted from the valence band's top, as the known error's measurements of such crystals are too, a shift tells as much of that top as of the atom's charge. Counted from the Fermi level, as most spectra are, the line would lie higher by up to that top's real distance from the conduction band. The top is r²SCAN's, whose error differs between kinds of state, so a small shift between two crystals with unlike tops may be the functional's.", "The 4f electrons of Nd are held in the core, so the line is counted from a valence band's top that leaves out their levels, though those may be the real crystal's highest filled ones.", "The reference is counted from its valence band's top, so the shift is higher than it would be from its Fermi level, by up to its gap. The reference's hole is corrected for its periodic images, and that is subtracted with it.", "The sites of F are numbered as the structure lists them, and a value without a site is the mean over its atoms.", "A positive shift is a higher binding energy than the reference's. The initial-state part is from the level's depth in the ground state, and the screening part is positive where the hole is screened less well than in the reference. Satellites, vibrations and surfaces are left out.", "The level's depth is from the crystal's own cell, and the screening part from two runs of the supercell with the same settings, with the hole and without. There the hole's atom is a species of its own, and the others may have softer PAW files.", "The reference was calculated at its measured structure.", "The remaining notes are on the crystal's structure and ground state.", "Nd is calculated as trivalent, with its 4f electrons held in the core, so their moment and levels are left out. Its PAW file is pslibrary's, regenerated with an added f projector that was set by agreement with VASP.", "The gap in r²SCAN is usually too narrow, but the 4f levels that are left out, above all Pr's and Tb's, can really lie inside a wide gap, and make the real one narrower still."], "values": {"binding_energy_shift_eV": 1.16, "initial_state_part_eV": 1.01, "screening_part_eV": 0.15, "binding_energy_shift_by_site_eV": {"F1": -0.66, "F2": 1.21, "F3": 0.73, "F4": 1.53, "F5": 1.68, "F6": 1.49, "F7": 1.55, "F8": 1.28}, "initial_state_part_by_site_eV": {"F1": -0.09, "F2": 1.05, "F3": 0.38, "F4": 1.33, "F5": 1.25, "F6": 1.25, "F7": 1.36, "F8": 1.14}, "screening_part_by_site_eV": {"F1": -0.57, "F2": 0.16, "F3": 0.36, "F4": 0.2, "F5": 0.43, "F6": 0.24, "F7": 0.19, "F8": 0.14}, "counted_from": "the valence band's top", "reference_counted_from": "the valence band's top"}, "structure": {"cell": {"a": 7.143, "b": 5.878, "c": 8.719, "beta": 112.97}, "sites": [["Nd", "2e", 0.2345, 0.25, 0.1574], ["B", "2e", 0.4219, 0.25, 0.8108], ["B", "2e", 0.739, 0.25, 0.5495], ["H", "2e", 0.9447, 0.25, 0.3616], ["F", "2a", 0, 0, 0], ["F", "2e", 0.2796, 0.25, 0.8868], ["F", "2e", 0.3298, 0.25, 0.6421], ["F", "2e", 0.5735, 0.25, 0.396], ["F", "2e", 0.9506, 0.25, 0.2532], ["F", "2e", 0.9196, 0.25, 0.524], ["F", "4f", 0.2683, 0.556, 0.3593], ["F", "4f", 0.4516, 0.5557, 0.1317]], "relaxed_in": "r²SCAN", "starting_structure": "a calculated one from the Materials Project"}, "ground_state": {"method": "r²SCAN", "program": "our DFT code", "energy_above_hull_meV_per_atom": 0, "magnetic_order_without_4f_moments": "none"}, "notes_on_the_results": {"notes": ["Only the shift is given, since we have no measured line of the reference to set a scale."]}, "run_times": {"this_property": ["Our DFT code, r²SCAN DFPT permittivity and Born charges with their ground state (28 atoms, 30 k-points): 1.7 min on 16 vCPUs (AMD EPYC).", "pydefect, image-charge correction, 2 runs: 2 s each on 4 vCPUs (AMD EPYC).", "Our DFT code, r²SCAN DFPT permittivity and Born charges with their ground state (2 atoms, 8×8×8 k-mesh, further k-points of its own for the field's response): 19 s on 4 vCPUs (Intel Xeon).", "Its runs, timed or not, include those on its reference."]}}